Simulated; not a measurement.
{"formula": "Li3AlMo2O6(AsO4)2", "space_group": "P-1", "property": "refractive index and optical absorption", "method": {"name": "r²SCAN by independent particles, moved to HSE06's gap, without excitons, local fields, phonons or spin–orbit coupling", "program": "dft", "known_error": "In our tests on 54 crystals with direct gaps over 1.2 eV, it missed the refractive index measured below the gap by 3% on average, while Abbe numbers were about a quarter too high, and absorption near the edge was often only half the measured."}, "notes": ["The onsets share the error of HSE06's gap. In our tests on 35 oxides of early transition metals to which it gave over 4 eV, HSE06's gap was always wider than the measured one, mostly an edge of absorption, by 1.0 eV on average.", "Coordinates of k are in the reciprocal axes of the conventional cell.", "The remaining notes are on the crystal's structure and ground state.", "In a wide-gap oxide of Ti, V, Nb, Ta, Mo or W, the gap in r²SCAN is typically 0 to 15% below the measured edge of absorption, by our tests."], "values": {"refractive_index_at_long_wavelengths": 1.97, "electronic_permittivity": 3.88, "refractive_index_at_589_nm": 2.02, "refractive_index_at_589_nm_by_polarisation": {"at 29° from a": 1.89, "at 36° from c": 2.06, "at 40° from b": 2.1}, "birefringence_at_long_wavelengths": 0.186, "birefringence_at_589_nm": 0.212, "abbe_number": 26, "onset_of_direct_absorption_at_1_per_μm_eV": 4.62, "onset_above_band_gap_eV": 0.12, "onset_of_direct_absorption_at_10_per_μm_eV": 4.77, "direct_absorption_at_589_nm_per_μm": 0, "efficiency_of_an_ideal_solar_cell_0.5_μm_thick_by_direct_absorption_percent": 0.0}, "structure": {"cell": {"a": 5.182, "b": 5.42, "c": 9.443, "alpha": 96.63, "beta": 101.77, "gamma": 106.2}, "sites": [["Li", "1a", 0, 0, 0], ["Li", "2i", 0.1856, 0.8851, 0.319], ["Al", "1h", 0.5, 0.5, 0.5], ["Mo", "2i", 0.4973, 0.3372, 0.8536], ["As", "2i", 0.1531, 0.7269, 0.677], ["O", "2i", 0.128, 0.3043, 0.4579], ["O", "2i", 0.133, 0.4779, 0.7684], ["O", "2i", 0.1596, 0.0033, 0.7911], ["O", "2i", 0.2788, 0.8337, 0.0927], ["O", "2i", 0.3241, 0.337, 0.038], ["O", "2i", 0.4349, 0.7922, 0.6068], ["O", "2i", 0.4449, 0.638, 0.3245]], "relaxed_in": "r²SCAN", "starting_structure": "a measured one from the Crystallography Open Database"}, "ground_state": {"method": "r²SCAN", "program": "dft", "energy_above_hull_meV_per_atom": 2, "magnetic_order": "none"}, "notes_on_the_results": {"notes": ["Every transition is moved up by 1.14 eV, which makes the least direct gap 4.50 eV, as in HSE06. That is also its band gap.", "The transition across r²SCAN's least direct gap, at the zone-boundary point k = (0.5, 0, 0), is forbidden or nearly so: its Kane energy 2|p|²/m is under 0.01 eV. The first transition at that point whose mean Kane energy is 1 eV or more lies 1.14 eV higher.", "Some polarisation reaches 1 per μm at 4.58 eV, and at 4.69 eV all of them do, a spread of 0.11 eV. The first polarisation lies at 39° from a and the last at 51° from c, 89° apart.", "Up to 11 eV, the mean ε₂, smoothed, has peaks of 4.7 at 5.8 eV, 3.0 at 8.2 eV and 4.2 at 9.2 eV."]}, "run_times": {"this_property": ["HSE06 single point with band energies (22 atoms, 24 k-points, bands at 4 k-points): 21 s on 16 vCPUs (AMD EPYC).", "r²SCAN single point with independent-particle optics, 2 runs (22 atoms, 80 k-points): 16 s (1 k-point for the optics, 43 empty bands) and 3.4 min (68 empty bands) on 16 vCPUs (AMD EPYC).", "Together these used 63 vCPU-minutes."]}}